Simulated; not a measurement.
{"formula": "Ti2Mn4Ga3", "space_group": "C2/m", "property": "orbital make-up of the electronic states", "method": {"name": "r²SCAN, with Löwdin's projections of the states", "program": "our DFT code", "known_error": "In our tests on 61 crystals, our DFT code and VASP agreed within 0.05 eV on a centre and 1 point on a share nine times in ten, but another choice of orbitals often changes a share by 10 to 60% of itself, and typically moves a centre by 0.1 eV, or by 0.3 for an early metal's d and 0.7 for a metal's p."}, "notes": ["Our DFT code projects the states on free atoms' orbitals, made orthogonal by Löwdin's method, and our own script averages over energy, so counts and shares are approximate.", "A shell's centre is the mean energy of the middle 80% of its filled states, over all its element's atoms, and its marks are the means around their 10% and 90% points. Its count includes its share of the bonds, so a formally empty shell has one too.", "Energies are from the Fermi level, and states are counted down to −12 eV, or −17 for Ti 3d, Ga 4s and Ga 4p. A shell may have gaps between its marks, so its centre is a mean and needn't be a level. Weight in a distant band can pull a mark far out, and the centre too.", "Densities of states are of both spins, and are converged to about 5%, except beside narrow peaks and in dips. Those at the Fermi level are averaged over about 0.1 eV, so beside a steep edge they take in its tail.", "The rest of the states lies in shells that aren't named, such as most elements' outer s, or in no orbital, as between the atoms. Most metals' empty p shells aren't projected on, so their neighbours' counts and shares take in part of that weight.", "The remaining notes are on the crystal's structure and ground state.", "r²SCAN can give a metal moments that are too large, or that the real one lacks, and can choose the wrong order.", "r²SCAN's large moments on Mn made several metals' volumes over 5% too large in our tests."], "values": {"filled_shells": {"Ti 3d": {"electrons_per_atom": 3.0, "centre_eV": -1.62, "lower_mark_eV": -4.4, "upper_mark_eV": -0.4}, "Mn 3d": {"electrons_per_atom": 5.6, "centre_eV": -2.94, "lower_mark_eV": -4.2, "upper_mark_eV": -1.1}, "Ga 4s": {"electrons_per_atom": 1.3, "centre_eV": -6.98, "lower_mark_eV": -9.4, "upper_mark_eV": -2.5}, "Ga 4p": {"electrons_per_atom": 2.7, "centre_eV": -3.33, "lower_mark_eV": -6.9, "upper_mark_eV": -1.0}}, "states_at_the_fermi_level_per_eV_per_atom": 0.24, "mean_states_per_eV_per_atom_in_ranges_from_the_fermi_level": {"−1.5 to 0 eV": 0.69, "−0.3 to 0 eV": 0.35, "0 to 0.3 eV": 0.28, "0 to 1.5 eV": 0.8}, "shares_at_the_fermi_level_percent": {"Mn 3d": 44, "Ti 3d": 26, "Ga 4p": 18, "Ga 4s": 2, "the rest": 9}, "states_at_the_fermi_level_per_eV_per_atom_of_its_element": {"Ti 3d": 0.28, "Mn 3d": 0.23, "Ga 4s": 0.017, "Ga 4p": 0.13}}, "structure": {"cell": {"a": 9.517, "b": 3.582, "c": 8.267, "beta": 107.3}, "sites": [["Ti", "4i", 0.3286, 0, 0.7818], ["Mn", "4i", 0.0107, 0, 0.336], ["Mn", "4i", 0.339, 0, 0.1139], ["Ga", "2a", 0, 0, 0], ["Ga", "4i", 0.3408, 0, 0.4419]], "relaxed_in": "r²SCAN", "starting_structure": "a calculated one from the Alexandria database"}, "ground_state": {"method": "r²SCAN", "program": "our DFT code", "energy_above_hull_meV_per_atom": 47, "magnetic_order": "antiferromagnetic"}, "notes_on_the_results": {"notes": ["Within 1.5 eV of the Fermi level the density of states, per eV and atom and averaged over about 0.1 eV, is highest (1.18) at the upper end of that range. Within 1.5 eV of the Fermi level it is lowest (0.22) at +0.10 eV."]}, "run_times": {"this_property": ["Our DFT code, r²SCAN single point with density of states (18 atoms, 200 k-points, 1,296-point k-mesh for the density of states, spin-polarised): 6.1 min on 16 vCPUs (Intel Xeon)."]}}